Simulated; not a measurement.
{"formula": "C17H17ClO4", "space_group": "P-1", "property": "relaxed structure and formation energy", "method": {"name": "r²SCAN+rVV10", "program": "dft", "known_error": "On molecular and organic crystals with hydrogen in our tests, none with a Hubbard U, it put 14 formation energies 0.1 eV per atom below their measured enthalpies, and made volumes 5% too small, on average. Its competing phases and elements may have used any of our builds. Put on one zero, their energies agreed within 0.13 meV per atom in nine of ten, but about one magnetic run in fifty ended in another state."}, "notes": ["The hull is built from a list of measured and predicted phases of these elements, in the same method. Most of those were relaxed by a learned potential and then loosely by DFT, which in a few left the potential's cell as it was.", "The formation energy leaves out zero-point energy, which matters with so much hydrogen.", "The cohesive energy is relative to free atoms, and not to free molecules.", "An organic compound can lie far above the hull and still keep, since its bonds change only over high barriers.", "The groups are judged by their atoms' distances, and leave out bonds to metals.", "A label such as C1 counts that element's sites, in the structure's order.", "The formation energy is relative to graphite, H₂ molecules, O₂ molecules and Cl₂ molecules.", "Our list of phases has no other structure of this formula, so none was compared.", "In a crystal of molecules, the gap in r²SCAN+rVV10 was typically 35 to 45% narrower than by G₀W₀ in our tests."], "structure": {"cell": {"a": 6.717, "b": 8.732, "c": 12.561, "alpha": 91.7, "beta": 100.66, "gamma": 96.01}, "sites": [["C", "2i", 0.0159, 0.1178, 0.3546], ["C", "2i", 0.0129, 0.8265, 0.0495], ["C", "2i", 0.0271, 0.7125, 0.9725], ["C", "2i", 0.0175, -0.0009, 0.275], ["C", "2i", 0.085, 0.4995, 0.8133], ["C", "2i", 0.1504, 0.901, 0.5839], ["C", "2i", 0.1714, 0.2447, 0.3708], ["C", "2i", 0.1807, 0.3737, 0.4535], ["C", "2i", 0.1701, 0.0032, 0.2118], ["C", "2i", 0.1744, 0.8723, 0.135], ["C", "2i", 0.2043, 0.6397, 0.9819], ["C", "2i", 0.3147, 0.2467, 0.3037], ["C", "2i", 0.318, 0.1305, 0.2242], ["C", "2i", 0.3127, 0.8134, 0.4468], ["C", "2i", 0.3484, 0.7945, 0.1445], ["C", "2i", 0.3643, 0.6789, 0.0699], ["C", "2i", 0.4714, 0.1502, 0.1517], ["H", "2i", 0.0424, 0.4312, 0.4374], ["H", "2i", 0.0633, 0.5429, 0.1683], ["H", "2i", 0.072, 0.6036, 0.7673], ["H", "2i", 0.0999, 0.3194, 0.0936], ["H", "2i", 0.1253, 0.1174, 0.9584], ["H", "2i", 0.1371, 0.4096, 0.7671], ["H", "2i", 0.1909, 0.3307, 0.5348], ["H", "2i", 0.2173, 0.1053, 0.6903], ["H", "2i", 0.3109, 0.4582, 0.453], ["H", "2i", 0.3415, 0.9314, 0.4238], ["H", "2i", 0.2663, 0.7348, 0.3756], ["H", "2i", 0.3735, 0.8549, 0.8035], ["H", "2i", 0.4408, 0.0624, 0.0859], ["H", "2i", 0.4713, 0.264, 0.118], ["H", "2i", 0.4491, 0.7816, 0.4987], ["H", "2i", 0.4745, 0.8272, 0.2113], ["H", "2i", 0.4997, 0.6195, 0.0772], ["O", "2i", 0.1221, 0.1243, 0.7407], ["O", "2i", 0.1443, 0.7971, 0.5038], ["O", "2i", 0.2352, 0.5304, 0.9096], ["O", "2i", 0.2904, 0.0081, 0.6038], ["Cl", "2i", 0.5047, 0.4034, 0.3148]], "relaxed_in": "r²SCAN+rVV10", "before_relaxation": {"source": "a measured one from the Crystallography Open Database", "space_group": "P-1", "cell": {"a": 6.534, "b": 9.574, "c": 12.694, "alpha": 97.42, "beta": 100.56, "gamma": 96.04}, "sites": [["C", "2i", 0.0209, 0.1198, 0.3552], ["C", "2i", 0.0254, 0.8278, 0.0464], ["C", "2i", 0.0333, 0.7118, 0.9697], ["C", "2i", 0.0341, 0.0014, 0.2791], ["C", "2i", 0.0787, 0.4843, 0.8151], ["C", "2i", 0.1451, 0.8978, 0.5803], ["C", "2i", 0.1636, 0.2455, 0.3667], ["C", "2i", 0.1683, 0.3731, 0.4503], ["C", "2i", 0.1832, 0.0054, 0.2122], ["C", "2i", 0.1896, 0.8766, 0.1336], ["C", "2i", 0.2094, 0.6416, 0.9814], ["C", "2i", 0.3067, 0.2454, 0.2983], ["C", "2i", 0.3208, 0.1296, 0.2213], ["C", "2i", 0.3311, 0.7988, 0.4531], ["C", "2i", 0.3628, 0.8024, 0.1445], ["C", "2i", 0.3732, 0.6863, 0.0696], ["C", "2i", 0.4785, 0.1419, 0.149], ["H", "2i", 0.0487, 0.4235, 0.4275], ["H", "2i", 0.0537, 0.5484, 0.1644], ["H", "2i", 0.0596, 0.5642, 0.7748], ["H", "2i", 0.0805, 0.3189, 0.0899], ["H", "2i", 0.0962, 0.125, 0.9611], ["H", "2i", 0.1213, 0.4064, 0.7694], ["H", "2i", 0.1599, 0.3421, 0.5202], ["H", "2i", 0.175, 0.108, 0.6804], ["H", "2i", 0.2995, 0.4367, 0.4576], ["H", "2i", 0.3018, 0.8702, 0.4055], ["H", "2i", 0.3346, 0.7075, 0.409], ["H", "2i", 0.3793, 0.8499, 0.8075], ["H", "2i", 0.4538, 0.0572, 0.0937], ["H", "2i", 0.4637, 0.2265, 0.1136], ["H", "2i", 0.4673, 0.829, 0.5022], ["H", "2i", 0.476, 0.8322, 0.2046], ["H", "2i", 0.4927, 0.6372, 0.0785], ["O", "2i", 0.0915, 0.123, 0.7322], ["O", "2i", 0.168, 0.7837, 0.5158], ["O", "2i", 0.2363, 0.5286, 0.9098], ["O", "2i", 0.2571, 0.0099, 0.5854], ["Cl", "2i", 0.4825, 0.3993, 0.306]]}}, "values": {"formation_energy_eV_per_atom": -0.243, "energy_above_hull_meV_per_atom": 198, "cohesive_energy_eV_per_atom": 4.95, "band_gap_eV": 2.57, "gap_is_direct": true, "least_direct_gap_eV": 2.57, "density_g_per_cm3": 1.48, "volume_Å3_per_atom": 9.22, "magnetic_order": "none", "covalent_groups_of_non_metals_per_formula_unit": {"C17H17ClO4": 1}, "dimensions_of_bonding": 0, "is_polar": false, "nearest_neighbours_Å": {"H–O": 1.0, "C–H": 1.08, "C–O": 1.24, "C–C": 1.38, "C–Cl": 1.75}, "neighbours": {"C1, C7, C9, C10 and C13": "3 C at 1.39 to 1.50 Å", "C2, C3, C15 and C16": "1 H at 1.08 Å and 2 C at 1.38 to 1.40 Å (C–C–C 119 to 122°)", "C4 and C11": "1 O at 1.34 to 1.36 Å and 2 C at 1.39 to 1.42 Å", "C5 and C14": "3 H at 1.09 Å and 1 O at 1.42 to 1.44 Å", "C6": "2 O at 1.24 and 1.33 Å (120° apart) and 1 C at 1.47 Å", "C8 and C17": "3 H at 1.08 to 1.09 Å and 1 C at 1.50 Å", "C12": "2 C at 1.39 and 1.41 Å (124° apart) and 1 Cl at 1.75 Å", "H1, H2, H3, H4, H5, H6, H7, H9, H10, H11, H12, H13, H14, H15, H16 and H17": "1 C at 1.08 to 1.09 Å", "H8": "1 O at 1.00 Å, facing 1 O at 1.54 Å (O–H···O 153°)", "O1": "1 H at 1.00 Å and 1 C at 1.34 Å", "O2 and O3": "2 C at 1.33 to 1.44 Å (116 to 117° apart)", "O4": "1 C at 1.24 Å", "Cl": "1 C at 1.75 Å"}, "lowest_mixture_of_other_formulas": [{"formula": "C", "share_of_atoms": 0.385}, {"formula": "(H3O)Cl·3H2O", "space_group": "P2_1", "share_of_atoms": 0.359, "formation_energy_eV_per_atom": -1.045, "structure_is_by_analogy": true}, {"formula": "CH4", "space_group": "I-43m", "share_of_atoms": 0.256, "formation_energy_eV_per_atom": -0.258, "structure_is_from": "the Materials Project"}], "energy_above_that_mixture_meV_per_atom": 198}, "measured": ["Measured at 173 K: a = 6.534 Å, b = 9.574 Å, c = 12.694 Å, α = 97.42°, β = 100.56° and γ = 96.04° (Adeel et al., Acta Crystallographica E, 2009; COD 2223179). The relaxed volume is 6.3% smaller. In the measured cell, the relaxed fractional coordinates put every atom but H within 0.30 Å of its measured place, and every H within 0.66 Å. A measured place of H is often rough, above all where it was found with X-rays, which hardly see H and put it too near the atom that it is bonded to."], "notes_on_the_results": {"notes": ["DFT reaches this structure both by itself and after a learned potential has taken the relaxation's first steps. No distortion of lower symmetry was looked for, except any that an order of spins or orbitals brings, so the crystal may be unstable against one.", "Its volume ends 6% smaller and its cell's b ends 9% shorter than in the measured structure from which it began. The calculation leaves out thermal and zero-point expansion.", "The strongest bonds, judged by their lengths, form separate C₁₇H₁₇O₄Cl groups, and the shortest contact between those is H–H at 2.15 Å. Between atoms other than H it is C–O at 3.12 Å.", "No moments survive from a start with parallel spins.", "The band gap is direct, at Γ. The conduction bands are as low at the zone-boundary point k = (0, 0.5, 0), to within 0.01 eV. Here k is in the reciprocal axes of the conventional cell."]}, "run_times": {"relaxation_and_ground_state": ["The learned potential PET-MAD, first guess at the structure, which DFT may not use (78 atoms): 32 s on 4 vCPUs (Intel Xeon).", "r²SCAN+rVV10 single point, 2 runs (78 atoms, spin-polarised): 25 s (16 k-points) and 27 s (18 k-points) on 16 vCPUs (Intel Xeon).", "r²SCAN+rVV10 relaxation, 5 runs (78 atoms): from 7 s (12 k-points, 2 steps) to 2.2 min (18 k-points, 18 steps) on 16 vCPUs, summing to 4.4 min.", "r²SCAN+rVV10 single point with band energies, 2 runs (78 atoms, 18 k-points): 14 s (bands at 30 k-points) and 24 s (bands at 85 k-points) on 16 vCPUs (AMD EPYC).", "Together these used 97 vCPU-minutes."]}}